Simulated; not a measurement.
{"material": "β-Ga₂O₃/β-Al₁.₂₅In₀.₅Ga₀.₂₅O₃ on β-Ga₂O₃(−201)", "family": "junctions of β-Ga₂O₃'s alloys", "design": {"substrate": "beta-Ga2O3", "face": "-201", "first": "beta-Ga2O3", "second": "beta-Al1.25In0.5Ga0.25O3"}, "junction": "β-Ga₂O₃/β-Al₁.₂₅In₀.₅Ga₀.₂₅O₃ on β-Ga₂O₃(−201)", "structure": "β-gallia", "substrate": "β-Ga₂O₃", "face": "(−201)", "method": {"program": "dft", "version": "0.2.0 for most permittivities and relaxations of superlattices", "settings": "PAW at 520 eV. Each layer is relaxed in r²SCAN as a strained bulk crystal. Its band edges are those of a dielectric-dependent hybrid, which is PBE0 with its share of exact exchange set once to the inverse of the layer's electronic permittivity in r²SCAN. r²SCAN adds the shifts from a finer k-mesh and from spin–orbit coupling. The potentials at the atoms of an r²SCAN superlattice line up the two layers, whose middles are held while the interfaces relax, and the barriers are the mean of its two interfaces'."}, "check_against_measurements": {"summary": "The barrier for electrons was compared with 10 measured junctions of β-(Al,Ga)₂O₃ on β-Ga₂O₃ (Bhuiyan et al., 2020, 2021 and 2023; Wakabayashi et al., 2018), each a valence offset from photoemission plus measured gaps, with up to 52% Al, which was rounded to eighths. Its mean error was 0.07 eV in a value and 0.12 eV in a change between two junctions, but nine of the ten come from one laboratory and are uncertain by 0.15 to 0.2 eV, and four are on (100), which isn't offered here since its calculated value depends by up to 0.2 eV on where the alloy's cell is cut. The barrier for holes, on which the type of alignment rests, failed its check, and the face's effect, alloys with In or more Al, other substrates and the gaps are unchecked.", "properties": {"barrier for electrons": {"bar": "met", "least_change_taken_as_resolved": "0.2 eV"}}, "failed": {"barrier for holes": "an error in a change of 0.133 eV, against a bar of 0.06 and 0.125 for predicting no change"}}, "warnings": "An alloy is one small ordered cell, the interfaces are undoped, and the atoms don't vibrate. Whether a layer could be grown, or would relax its strain, separate or take another structure, is untested.", "definitions": "The barrier for electrons is the second layer's conduction edge less the first's, and that for holes is the first's valence edge less the second's. Of the four methods, the last is the result, and the only one that the check against measurements speaks of. The substrate only sets the lattice in the plane. Strain is positive under tension, against a lattice that in an alloy is interpolated linearly between calculated ones.", "barriers_from_the_first_layer_into_the_second_eV": {"r²SCAN": {"electrons": 0.605, "holes": -0.364}, "HSE06": {"electrons": 0.502, "holes": -0.339}, "dielectric-dependent hybrid": {"electrons": 0.624, "holes": -0.089}, "that hybrid with spin–orbit coupling": {"electrons": 0.624, "holes": -0.088}}, "calculated_alignment": "between straddling and staggered, as one barrier is under 0.1 eV", "layers": [{"material": "β-Ga₂O₃", "is_an_ordered_model_of_an_alloy": false, "strains_along_the_cell_vectors_in_the_plane_percent": [0.0, 0.0], "principal_strains_in_the_plane_percent": [0.0, 0.0], "strain_along_the_growth_percent": -0.01, "mean_bonds_A": {"Ga–O": 1.998, "Ga–O in tetrahedra": 1.844}, "electronic_permittivity_r2scan": 3.77, "share_of_exact_exchange": 0.265, "orbitals_of_the_edges_r2scan": {"valence": {"O 2p": 0.986, "Ga 4p": 0.005, "Ga 3d": 0.007}, "conduction": {"O 2s": 0.318, "O 2p": 0.009, "Ga 4s": 0.66, "Ga 4p": 0.012}}, "gap_eV": {"r²SCAN": 3.023, "HSE06": 4.173, "dielectric-dependent hybrid": 5.05, "that hybrid with spin–orbit coupling": 5.05}, "structure_before_relaxing_A": {"symbols": ["O", "O", "O", "O", "O", "O", "O", "O", "O", "O", "O", "O", "Ga", "Ga", "Ga", "Ga", "Ga", "Ga", "Ga", "Ga"], "cell": [[14.736743, 0.0, 0.0], [0.0, 3.039, 0.0], [3.426622, 0.0, 4.690708]], "positions": [[3.293034, 0.0, 1.017884], [10.661405, 1.5195, 1.017884], [13.059038, 0.0, 1.031956], [5.690666, 1.5195, 1.031956], [8.21748, 0.0, 1.243038], [15.585851, 1.5195, 1.243038], [9.945886, 0.0, 3.44767], [2.577514, 1.5195, 3.44767], [5.104328, 0.0, 3.658752], [12.4727, 1.5195, 3.658752], [14.870332, 0.0, 3.672824], [7.50196, 1.5195, 3.672824], [5.031053, 0.0, 0.028144], [12.399424, 1.5195, 0.028144], [13.132313, 0.0, 4.662564], [5.763942, 1.5195, 4.662564], [14.729686, 0.0, 1.805923], [7.361314, 1.5195, 1.805923], [3.43368, 0.0, 2.884785], [10.802051, 1.5195, 2.884785]]}, "structure_after_relaxing_A": {"symbols": ["O", "O", "O", "O", "O", "O", "O", "O", "O", "O", "O", "O", "Ga", "Ga", "Ga", "Ga", "Ga", "Ga", "Ga", "Ga"], "cell": [[14.736743, 0.0, 0.0], [0.0, 3.039, 0.0], [3.426225, 0.0, 4.690446]], "positions": [[3.297421, 0.0, 1.017088], [10.665793, 1.5195, 1.017088], [13.067988, 0.0, 1.028597], [5.699616, 1.5195, 1.028597], [8.21696, 0.0, 1.236685], [15.585331, 1.5195, 1.236685], [9.946008, 0.0, 3.453761], [2.577637, 1.5195, 3.453761], [5.09498, 0.0, 3.661849], [12.463352, 1.5195, 3.661849], [14.865547, 0.0, 3.673358], [7.497175, 1.5195, 3.673358], [5.039426, 0.0, 0.014017], [12.407798, 1.5195, 0.014017], [13.123541, 0.0, 4.676429], [5.75517, 1.5195, 4.676429], [14.726074, 0.0, 1.811683], [7.357702, 1.5195, 1.811683], [3.436894, 0.0, 2.878763], [10.805266, 1.5195, 2.878763]]}}, {"material": "β-Al₁.₂₅In₀.₅Ga₀.₂₅O₃", "is_an_ordered_model_of_an_alloy": true, "strains_along_the_cell_vectors_in_the_plane_percent": [-1.17, -0.43], "principal_strains_in_the_plane_percent": [-1.17, -0.43], "strain_along_the_growth_percent": 1.04, "mean_bonds_A": {"In–O": 2.131, "Al–O": 1.967, "Al–O in tetrahedra": 1.781, "Ga–O in tetrahedra": 1.821}, "electronic_permittivity_r2scan": 3.32, "share_of_exact_exchange": 0.301, "orbitals_of_the_edges_r2scan": {"valence": {"O 2p": 0.97, "Al 3p": 0.019}, "conduction": {"O 2s": 0.272, "O 2p": 0.119, "In 5s": 0.265, "In 5p": 0.023, "Al 3s": 0.17, "Al 3p": 0.009, "Ga 4s": 0.141}}, "gap_eV": {"r²SCAN": 3.265, "HSE06": 4.337, "dielectric-dependent hybrid": 5.584, "that hybrid with spin–orbit coupling": 5.586}, "structure_before_relaxing_A": {"symbols": ["O", "O", "O", "O", "O", "O", "O", "O", "O", "O", "O", "O", "In", "Al", "In", "Al", "Al", "Al", "Al", "Ga"], "cell": [[14.736743, 0.0, 0.0], [0.0, 3.039, 0.0], [3.444544, 0.0, 4.696088]], "positions": [[3.296923, 0.0, 1.019051], [10.665294, 1.5195, 1.019051], [13.062981, 0.0, 1.033139], [5.694609, 1.5195, 1.033139], [8.222229, 0.0, 1.244463], [15.590601, 1.5195, 1.244463], [9.959059, 0.0, 3.451625], [2.590687, 1.5195, 3.451625], [5.118307, 0.0, 3.662949], [12.486679, 1.5195, 3.662949], [14.884365, 0.0, 3.677037], [7.515993, 1.5195, 3.677037], [5.03116, 0.0, 0.028177], [12.399532, 1.5195, 0.028177], [13.150128, 0.0, 4.667912], [5.781756, 1.5195, 4.667912], [14.736586, 0.0, 1.807994], [7.368214, 1.5195, 1.807994], [3.444702, 0.0, 2.888094], [10.813073, 1.5195, 2.888094]]}, "structure_after_relaxing_A": {"symbols": ["O", "O", "O", "O", "O", "O", "O", "O", "O", "O", "O", "O", "In", "Al", "In", "Al", "Al", "Al", "Al", "Ga"], "cell": [[14.736743, 0.0, 0.0], [0.0, 3.039, 0.0], [3.430184, 0.0, 4.722011]], "positions": [[3.095505, 0.0, 1.123852], [10.918513, 1.5195, 0.992633], [13.229359, -0.0, 0.895846], [5.720578, 1.5195, 1.208305], [8.084279, 0.0, 1.398273], [15.520589, 1.5195, 1.27329], [10.021663, -0.0, 3.37841], [2.645405, 1.5195, 3.436139], [4.931233, 0.0, 3.813893], [12.537197, 1.5195, 3.503108], [15.072173, -0.0, 3.593595], [7.247699, 1.5195, 3.686165], [4.952433, 0.0, 0.028841], [12.579354, 1.5195, -0.063637], [13.196199, 0.0, 4.73338], [5.581914, 1.5195, 4.759197], [14.77426, -0.0, 1.795963], [7.295147, 1.5195, 1.911477], [3.383187, 0.0, 2.924111], [10.882584, 1.5195, 2.827267]]}}], "superlattice": {"thicknesses_A": {"β-Al₁.₂₅In₀.₅Ga₀.₂₅O₃": 14.2, "β-Ga₂O₃": 14.1}, "atoms_held": [1, 4, 7, 10, 13, 16, 19, 22, 25, 28, 31, 34, 37, 40, 43, 46, 49, 52, 55, 58, 61, 64, 67, 70, 73, 76, 79, 82, 85, 88, 91, 94, 97, 100, 103, 106, 109, 112, 115, 118], "structure_before_relaxing_A": {"symbols": ["O", "O", "O", "O", "O", "O", "O", "O", "O", "O", "O", "O", "O", "O", "O", "O", "O", "O", "O", "O", "O", "O", "O", "O", "O", "O", "O", "O", "O", "O", "O", "O", "O", "O", "O", "O", "In", "In", "In", "Al", "Al", "Al", "In", "In", "In", "Al", "Al", "Al", "Al", "Al", "Al", "Al", "Al", "Al", "Al", "Al", "Al", "Ga", "Ga", "Ga", "O", "O", "O", "O", "O", "O", "O", "O", "O", "O", "O", "O", "O", "O", "O", "O", "O", "O", "O", "O", "O", "O", "O", "O", "O", "O", "O", "O", "O", "O", "O", "O", "O", "O", "O", "O", "Ga", "Ga", "Ga", "Ga", "Ga", "Ga", "Ga", "Ga", "Ga", "Ga", "Ga", "Ga", "Ga", "Ga", "Ga", "Ga", "Ga", "Ga", "Ga", "Ga", "Ga", "Ga", "Ga", "Ga"], "cell": [[14.736743, 0.0, 0.0], [0.0, 3.039, 0.0], [5.832484, 0.0, 28.237371]], "positions": [[3.095505, 0.0, 1.123852], [6.525689, 0.0, 5.845863], [9.955873, 0.0, 10.567874], [10.918513, 1.5195, 0.992633], [14.348697, 1.5195, 5.714644], [3.042138, 1.5195, 10.436655], [13.229359, 0.0, 0.895846], [1.9228, 0.0, 5.617857], [5.352984, 0.0, 10.339868], [5.720578, 1.5195, 1.208305], [9.150762, 1.5195, 5.930316], [12.580946, 1.5195, 10.652327], [8.084279, 0.0, 1.398273], [11.514463, 0.0, 6.120284], [14.944647, 0.0, 10.842295], [0.783846, 1.5195, 1.27329], [4.21403, 1.5195, 5.995301], [7.644214, 1.5195, 10.717312], [10.021663, 0.0, 3.37841], [13.451847, 0.0, 8.100421], [16.882031, 0.0, 12.822432], [2.645405, 1.5195, 3.436139], [6.075589, 1.5195, 8.15815], [9.505773, 1.5195, 12.880161], [4.931233, 0.0, 3.813893], [8.361417, 0.0, 8.535904], [11.791601, 0.0, 13.257915], [12.537197, 1.5195, 3.503108], [15.967381, 1.5195, 8.225119], [4.660822, 1.5195, 12.94713], [15.072173, 0.0, 3.593595], [3.765614, 0.0, 8.315606], [7.195798, 0.0, 13.037617], [7.247699, 1.5195, 3.686165], [10.677883, 1.5195, 8.408176], [14.108067, 1.5195, 13.130187], [4.952433, 0.0, 0.028841], [8.382617, 0.0, 4.750852], [11.812801, 0.0, 9.472863], [18.411838, 1.5195, 28.173734], [1.272795, 1.5195, 4.658374], [4.702979, 1.5195, 9.380385], [13.196199, 0.0, 4.73338], [16.626383, 0.0, 9.455391], [5.319824, 0.0, 14.177402], [5.581914, 1.5195, 4.759197], [9.012098, 1.5195, 9.481208], [12.442282, 1.5195, 14.203219], [14.77426, 0.0, 1.795963], [3.467701, 0.0, 6.517974], [6.897885, 0.0, 11.239985], [7.295147, 1.5195, 1.911477], [10.725331, 1.5195, 6.633488], [14.155515, 1.5195, 11.355499], [3.383187, 0.0, 2.924111], [6.813371, 0.0, 7.646122], [10.243555, 0.0, 12.368133], [10.882584, 1.5195, 2.827267], [14.312768, 1.5195, 7.549278], [3.006209, 1.5195, 12.271289], [13.587973, 0.0, 15.183121], [17.014198, 0.0, 19.873567], [5.70368, 0.0, 24.564013], [6.219602, 1.5195, 15.183121], [9.645827, 1.5195, 19.873567], [13.072052, 1.5195, 24.564013], [8.621797, 0.0, 15.19463], [12.048022, 0.0, 19.885076], [15.474247, 0.0, 24.575522], [15.990168, 1.5195, 15.19463], [4.67965, 1.5195, 19.885076], [8.105875, 1.5195, 24.575522], [3.770769, 0.0, 15.402718], [7.196994, 0.0, 20.093164], [10.623219, 0.0, 24.78361], [11.13914, 1.5195, 15.402718], [14.565365, 1.5195, 20.093164], [17.99159, 1.5195, 24.78361], [5.499817, 0.0, 17.619794], [8.926042, 0.0, 22.31024], [12.352267, 0.0, 27.000686], [12.868189, 1.5195, 17.619794], [16.294414, 1.5195, 22.31024], [19.720639, 1.5195, 27.000686], [15.385532, 0.0, 17.827882], [18.811757, 0.0, 22.518328], [7.501239, 0.0, 27.208774], [8.017161, 1.5195, 17.827882], [11.443386, 1.5195, 22.518328], [14.869611, 1.5195, 27.208774], [10.419356, 0.0, 17.839391], [13.845581, 0.0, 22.529837], [17.271806, 0.0, 27.220283], [17.787727, 1.5195, 17.839391], [6.477209, 1.5195, 22.529837], [9.903434, 1.5195, 27.220283], [15.329978, 0.0, 14.18005], [4.01946, 0.0, 18.870496], [7.445685, 0.0, 23.560942], [7.961607, 1.5195, 14.18005], [11.387832, 1.5195, 18.870496], [14.814057, 1.5195, 23.560942], [8.67735, 0.0, 18.842462], [12.103575, 0.0, 23.532908], [15.5298, 0.0, 28.223354], [16.045722, 1.5195, 18.842462], [19.471947, 1.5195, 23.532908], [8.161429, 1.5195, 28.223354], [10.279883, 0.0, 15.977716], [13.706108, 0.0, 20.668162], [17.132333, 0.0, 25.358608], [17.648254, 1.5195, 15.977716], [6.337736, 1.5195, 20.668162], [9.763961, 1.5195, 25.358608], [13.727446, 0.0, 17.044796], [17.153671, 0.0, 21.735242], [5.843153, 0.0, 26.425688], [6.359075, 1.5195, 17.044796], [9.7853, 1.5195, 21.735242], [13.211525, 1.5195, 26.425688]]}, "structure_after_relaxing_A": {"symbols": ["O", "O", "O", "O", "O", "O", "O", "O", "O", "O", "O", "O", "O", "O", "O", "O", "O", "O", "O", "O", "O", "O", "O", "O", "O", "O", "O", "O", "O", "O", "O", "O", "O", "O", "O", "O", "In", "In", "In", "Al", "Al", "Al", "In", "In", "In", "Al", "Al", "Al", "Al", "Al", "Al", "Al", "Al", "Al", "Al", "Al", "Al", "Ga", "Ga", "Ga", "O", "O", "O", "O", "O", "O", "O", "O", "O", "O", "O", "O", "O", "O", "O", "O", "O", "O", "O", "O", "O", "O", "O", "O", "O", "O", "O", "O", "O", "O", "O", "O", "O", "O", "O", "O", "Ga", "Ga", "Ga", "Ga", "Ga", "Ga", "Ga", "Ga", "Ga", "Ga", "Ga", "Ga", "Ga", "Ga", "Ga", "Ga", "Ga", "Ga", "Ga", "Ga", "Ga", "Ga", "Ga", "Ga"], "cell": [[14.736743, 0.0, 0.0], [0.0, 3.039, 0.0], [5.832484, 0.0, 28.237371]], "positions": [[3.179099, 0.0, 1.168053], [6.525689, 0.0, 5.845863], [9.956, -0.0, 10.553897], [10.76429, 1.5195, 0.970232], [14.348697, 1.5195, 5.714644], [3.008776, 1.5195, 10.484574], [13.139104, -0.0, 0.96521], [1.9228, 0.0, 5.617857], [5.343093, -0.0, 10.32327], [5.842337, 1.5195, 1.20573], [9.150762, 1.5195, 5.930316], [12.580876, 1.5195, 10.667327], [8.254642, 0.0, 1.348537], [11.514463, 0.0, 6.120284], [14.931234, -0.0, 10.802479], [0.715243, 1.5195, 1.293959], [4.21403, 1.5195, 5.995301], [7.643983, 1.5195, 10.719063], [10.056073, 0.0, 3.433889], [13.451847, 0.0, 8.100421], [16.717566, -0.0, 12.887901], [2.647599, 1.5195, 3.441684], [6.075589, 1.5195, 8.15815], [9.559847, 1.5195, 12.864622], [4.947404, 0.0, 3.830763], [8.361417, 0.0, 8.535904], [11.859761, 0.0, 13.185021], [12.535599, 1.5195, 3.476961], [15.967381, 1.5195, 8.225119], [4.56043, 1.5195, 12.950813], [15.069333, 0.0, 3.607728], [3.765614, 0.0, 8.315606], [7.123104, -0.0, 13.007666], [7.287709, 1.5195, 3.648991], [10.677883, 1.5195, 8.408176], [14.226093, 1.5195, 13.129932], [5.04875, 0.0, 0.042138], [8.382617, 0.0, 4.750852], [11.824334, 0.0, 9.469619], [18.298224, 1.5195, 28.262585], [1.272795, 1.5195, 4.658374], [4.688361, 1.5195, 9.383415], [13.17812, -0.0, 4.72942], [16.626383, 0.0, 9.455391], [5.26648, -0.0, 14.171314], [5.599498, 1.5195, 4.759331], [9.012098, 1.5195, 9.481208], [12.540729, 1.5195, 14.10763], [14.709805, -0.0, 1.830848], [3.467701, 0.0, 6.517974], [6.879989, -0.0, 11.205426], [7.441276, 1.5195, 1.860567], [10.725331, 1.5195, 6.633488], [14.176007, 1.5195, 11.348083], [3.402826, 0.0, 2.965366], [6.813371, 0.0, 7.646122], [10.290108, 0.0, 12.335146], [10.859921, 1.5195, 2.808621], [14.312768, 1.5195, 7.549278], [2.873415, 1.5195, 12.339768], [13.487652, -0.0, 15.134247], [17.014198, 0.0, 19.873567], [5.697087, 0.0, 24.575195], [6.371448, 1.5195, 15.226218], [9.645827, 1.5195, 19.873567], [13.087547, 1.5195, 24.527035], [8.710448, 0.0, 15.110452], [12.048022, 0.0, 19.885076], [15.471477, 0.0, 24.603254], [15.86338, 1.5195, 15.171498], [4.67965, 1.5195, 19.885076], [8.09259, 1.5195, 24.565741], [3.584621, -0.0, 15.451964], [7.196994, 0.0, 20.093164], [10.627827, 0.0, 24.805168], [11.199214, 1.5195, 15.39219], [14.565365, 1.5195, 20.093164], [17.976283, 1.5195, 24.768047], [5.487646, -0.0, 17.595216], [8.926042, 0.0, 22.31024], [12.503747, 0.0, 26.92889], [12.881174, 1.5195, 17.623685], [16.294414, 1.5195, 22.31024], [19.655955, 1.5195, 26.999732], [15.383711, -0.0, 17.795909], [18.811757, 0.0, 22.518328], [7.416506, -0.0, 27.295406], [8.035767, 1.5195, 17.846197], [11.443386, 1.5195, 22.518328], [14.942338, 1.5195, 27.243949], [10.428241, 0.0, 17.828027], [13.845581, 0.0, 22.529837], [17.346107, 0.0, 27.248431], [17.767681, 1.5195, 17.867542], [6.477209, 1.5195, 22.529837], [9.765621, 1.5195, 27.204467], [15.212435, -0.0, 14.156922], [4.01946, 0.0, 18.870496], [7.432905, -0.0, 23.561647], [8.074587, 1.5195, 14.080502], [11.387832, 1.5195, 18.870496], [14.825933, 1.5195, 23.554315], [8.696037, 0.0, 18.850244], [12.103575, 0.0, 23.532908], [15.591287, 0.0, 28.245165], [16.031472, 1.5195, 18.848078], [19.471947, 1.5195, 23.532908], [8.051365, 1.5195, 28.32697], [10.334595, 0.0, 15.952518], [13.706108, 0.0, 20.668162], [17.145669, 0.0, 25.392717], [17.479814, 1.5195, 16.031598], [6.337736, 1.5195, 20.668162], [9.740431, 1.5195, 25.348516], [13.711667, -0.0, 16.996661], [17.153671, 0.0, 21.735242], [5.792825, -0.0, 26.450935], [6.387361, 1.5195, 17.079756], [9.7853, 1.5195, 21.735242], [13.33963, 1.5195, 26.364351]]}}, "run_times": ["r²SCAN relaxation of a strained layer in the DFT code (20 atoms): 19 s on 16 vCPUs (AMD EPYC).", "r²SCAN bands and permittivity of a strained layer in the DFT code (20 atoms): 196 s on 16 vCPUs (AMD EPYC).", "r²SCAN, HSE06, dielectric-dependent hybrid and spin–orbit levels of a strained layer in the DFT code (20 atoms): 56 s on 16 vCPUs (Intel Xeon).", "r²SCAN relaxation of a strained layer in the DFT code (20 atoms): 32 s on 16 vCPUs (AMD EPYC).", "r²SCAN bands and permittivity of a strained layer in the DFT code (20 atoms): 71 s on 16 vCPUs (Intel Xeon).", "r²SCAN, HSE06, dielectric-dependent hybrid and spin–orbit levels of a strained layer in the DFT code (20 atoms): 43 s on 16 vCPUs (AMD EPYC).", "r²SCAN relaxation of the superlattice (120 atoms): 92 s on 16 vCPUs (AMD EPYC)."]}